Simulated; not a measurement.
{"formula": "Mg4In3Ga3", "space_group": "I-43d", "property": "plasma frequency and Fermi velocity", "method": {"name": "r²SCAN", "program": "The DFT code and BoltzTraP2 26.3.1", "known_error": "In our tests on 28 metals, its plasma frequencies missed the measured ones by 13% in the median and were mostly too high, most of all in the magnets Fe and FeSn, at 1.7 and 2.6 times the measured."}, "notes": ["BoltzTraP2 interpolated the bands from 897 irreducible k-points. The sums over the Fermi surface are at 300 K, without spin–orbit coupling. The plasma frequency is Drude's, unscreened. All electrons are taken to have one mean free path λ, which isn't calculated. Correlations that make electrons heavier are left out."], "structure": {"cell": {"a": 9.563}, "sites": [["Mg", "16c", 0.1047, 0.1047, 0.1047], ["In", "12a", 0.375, 0, 0.25], ["Ga", "12b", 0.875, 0, 0.25]], "relaxed_in": "r²SCAN", "starting_structure": "a calculated one from the Alexandria database"}, "values": {"plasma_frequency_eV": 4.07, "rms_fermi_velocity_1e5_m_per_s": 6.56, "resistivity_times_mean_free_path_1e-16_ohm_m2": 20.4}, "ground_state": {"method": "r²SCAN", "program": "dft", "energy_above_hull_meV_per_atom": 104, "magnetic_order": "none"}, "notes_on_the_results": {"notes": ["On their own k-mesh, these sums have 0.32 states per eV and atom at the Fermi level."]}, "run_times": {"this_property": ["r²SCAN single point with band energies, 16 runs (20 atoms, 5×5×5 k-mesh): from 16 s (bands at 16 k-points) to 5.5 min (bands at 897 k-points) on 16 vCPUs (Intel Xeon), summing to 25 min.", "BoltzTraP2, band interpolation and Boltzmann transport, 6 runs (20 atoms): from 5 s (10 bands, 29 irreducible k-points) to 17 s (10 bands, 897 irreducible k-points) on 4 vCPUs (AMD EPYC), summing to 50 s.", "Together these used 6.7 vCPU-hours."]}}